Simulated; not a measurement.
{"formula": "Tl3InSb2Se6", "space_group": "C2/m", "property": "orbital make-up of the electronic states", "method": {"name": "r²SCAN+rVV10, with Löwdin's projections of the states", "program": "our DFT code", "known_error": "In our tests on 61 crystals, our DFT code and VASP agreed within 0.05 eV on a centre and 1 point on a share nine times in ten, but another choice of orbitals often changes a share by 10 to 60% of itself, and typically moves a centre by 0.1 eV, or by 0.3 for an early metal's d and 0.7 for a metal's p."}, "notes": ["Our DFT code projects the states on free atoms' orbitals, made orthogonal by Löwdin's method, and our own script averages over energy, so counts and shares are approximate.", "A shell's centre is the mean energy of the middle 80% of its filled states, over all its element's atoms, and its marks are the means around their 10% and 90% points. Its count includes its share of the bonds, so a formally empty shell has one too.", "Energies are from the valence-band top, and states are counted down to −17 eV. A shell may have gaps between its marks, so its centre is a mean and needn't be a level. Weight in a distant band can pull a mark far out, and the centre too.", "The shares of the highest filled and the lowest empty state are means over any states that are degenerate with them. Those within 0.3 eV can differ, since a flatter band nearby can outweigh that state.", "The rest of the states lies in shells that aren't named, such as most elements' outer s, or in no orbital, as between the atoms.", "These states are calculated without spin–orbit coupling, which would split In 5p, Sb 5p, Se 4p and Tl 6p.", "The remaining notes are on the crystal's structure and ground state.", "Without spin–orbit coupling, a narrow gap in r²SCAN+rVV10 of a compound of Sb, Te, Hg or Tl can be too wide as well as too narrow.", "With spin–orbit coupling a gap in r²SCAN+rVV10 is usually too narrow, so it needn't be nearer the real one than the gap without."], "values": {"filled_shells": {"Tl 6s": {"electrons_per_atom": 1.9, "centre_eV": -4.83, "lower_mark_eV": -6.4, "upper_mark_eV": -1.0}, "Tl 6p": {"electrons_per_atom": 1.0, "centre_eV": null, "lower_mark_eV": null, "upper_mark_eV": -1.0}, "In 5s": {"electrons_per_atom": 1.0, "centre_eV": -6.09, "lower_mark_eV": -12.1, "upper_mark_eV": -4.2}, "In 5p": {"electrons_per_atom": 1.6, "centre_eV": null, "lower_mark_eV": null, "upper_mark_eV": -2.0}, "Sb 5s": {"electrons_per_atom": 1.9, "centre_eV": -8.16, "lower_mark_eV": -12.0, "upper_mark_eV": -0.7}, "Sb 5p": {"electrons_per_atom": 2.4, "centre_eV": null, "lower_mark_eV": null, "upper_mark_eV": -2.1}, "Se 4p": {"electrons_per_atom": 4.5, "centre_eV": -2.64, "lower_mark_eV": -5.8, "upper_mark_eV": -0.7}}, "shares_within_0.3_eV_of_the_valence_band_top_percent": {"Se 4p": 66, "Sb 5s": 13, "Tl 6s": 10, "Tl 6p": 5, "Sb 5p": 2, "In 5p": 1, "In 5s": 1, "the rest": 3}, "shares_within_0.3_eV_of_the_conduction_band_bottom_percent": {"Tl 6p": 42, "Sb 5p": 17, "Se 4p": 14, "In 5s": 9, "In 5p": 3, "Tl 6s": 1, "the rest": 14}, "shares_of_the_highest_filled_state_percent": {"Se 4p": 67, "Sb 5s": 15, "Tl 6s": 12, "Tl 6p": 2, "the rest": 3}, "shares_of_the_lowest_empty_state_percent": {"Tl 6p": 55, "Sb 5p": 18, "In 5p": 4, "Se 4p": 4, "the rest": 19}}, "structure": {"cell": {"a": 7.121, "b": 12.317, "c": 7.951, "beta": 107.41}, "sites": [["Tl", "2a", 0, 0, 0], ["Tl", "4g", 0, 0.3306, 0], ["In", "2d", 0, 0.5, 0.5], ["Sb", "4h", 0, 0.1667, 0.5], ["Se", "4i", 0.2485, 0, 0.7117], ["Se", "8j", 0.23, 0.3389, 0.7073]], "relaxed_in": "r²SCAN+rVV10", "starting_structure": "a calculated one from the Alexandria database"}, "ground_state": {"method": "r²SCAN+rVV10", "program": "our DFT code", "energy_above_hull_meV_per_atom": 13, "magnetic_order": "none"}, "notes_on_the_results": {"notes": ["Part of Tl 6p lies far down, among the s bands, which pull its lower mark down to −13.2 eV, and can pull its centre too, which comes out at −4.60 eV, so neither is given as a value.", "Part of In 5p lies far down, among the s bands, which pull its lower mark down to −13.4 eV, and can pull its centre too, which comes out at −6.11 eV, so neither is given as a value.", "Part of Sb 5p lies far down, among the s bands, which pull its lower mark down to −10.5 eV, and can pull its centre too, which comes out at −4.10 eV, so neither is given as a value."]}, "run_times": {"this_property": ["Our DFT code, r²SCAN+rVV10 single point with density of states (12 atoms, 100 k-points, 800-point k-mesh for the density of states): 41 s on 16 vCPUs (Intel Xeon)."]}}